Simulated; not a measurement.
{"series": "The ions of RhO(OH)ₙ, in the gas", "what_changes": "the number of OH ligands, n", "about": "These values are gathered from the members' own records, and the series may have further members that aren't given here. A pair of members is compared in the methods that have both. The methods disagree on it if two put it in opposite orders, each by more than any stated margin, and it's otherwise too close to tell if one is within that margin. Signs are counted likewise. A percentage is null where the mean size is within the margin. Agreement between methods doesn't show that they're right.", "quantities": [{"quantity": "the vertical ionisation energy, in eV", "methods_and_checks": ["Single points in PySCF, in a triple-zeta basis with diffuse functions (quadruple zeta for CCSD(T)), on ωB97X-D3(BJ) structures, with a shared spin–orbit shift and, unless the value is vertical, zero-point energy. A member may never have been made. The check that follows covers only the members that are marked as within it. On 24 measured vertical ionisation energies of transition metals' compounds (d⁰ and d¹⁰ halides and oxides, metallocenes and two carbonyls), ωB97M-V is off by a mean of 0.22 eV (2.3%), which passes the limit of 5% that was set beforehand, as do its trends."], "members": [{"member": "RhO", "ωB97M-V": 8.67, "PBE0-D3(BJ)": 8.81, "r²SCAN-D4": 8.86, "B2GP-PLYP-D3(BJ)": 8.89, "CCSD(T)": 8.65}, {"member": "RhO(OH)", "note": "In the reference determinant of CCSD(T), RhO(OH)⁺ at the neutral's structure is a mixture of spins (⟨S²⟩ is 1.17, against 0.75 for a pure doublet), which makes CCSD(T) and B2GP-PLYP-D3(BJ) less sure.", "ωB97M-V": 9.54, "PBE0-D3(BJ)": 9.48, "r²SCAN-D4": 9.32, "B2GP-PLYP-D3(BJ)": 9.98, "CCSD(T)": 9.5}, {"member": "RhO(OH)2", "ωB97M-V": 10.27, "PBE0-D3(BJ)": 10.07, "r²SCAN-D4": 9.84, "B2GP-PLYP-D3(BJ)": 10.42, "CCSD(T)": 10.21}], "agreement": {"margin": 0.05, "all methods": {"on_each_member's_sign": {"agree": 3, "disagree": 0}, "on_each_pair's_order": {"agree": 3, "disagree": 0}}, "PBE0-D3(BJ) against ωB97M-V": {"on_each_member's_sign": {"agree": 3, "disagree": 0}, "on_each_pair's_order": {"agree": 3, "disagree": 0}, "mean_difference": -0.04, "mean_absolute_difference_as_percent_of_the_mean_size": 1.4, "mean_absolute_difference_in_changes_between_members_as_percent_of_their_mean_size": 21.2}, "r²SCAN-D4 against ωB97M-V": {"on_each_member's_sign": {"agree": 3, "disagree": 0}, "on_each_pair's_order": {"agree": 3, "disagree": 0}, "mean_difference": -0.153, "mean_absolute_difference_as_percent_of_the_mean_size": 2.9, "mean_absolute_difference_in_changes_between_members_as_percent_of_their_mean_size": 38.7}, "B2GP-PLYP-D3(BJ) against ωB97M-V": {"on_each_member's_sign": {"agree": 3, "disagree": 0}, "on_each_pair's_order": {"agree": 3, "disagree": 0}, "mean_difference": 0.27, "mean_absolute_difference_as_percent_of_the_mean_size": 2.8, "mean_absolute_difference_in_changes_between_members_as_percent_of_their_mean_size": 18.1}, "CCSD(T) against ωB97M-V": {"on_each_member's_sign": {"agree": 3, "disagree": 0}, "on_each_pair's_order": {"agree": 3, "disagree": 0}, "mean_difference": -0.04, "mean_absolute_difference_as_percent_of_the_mean_size": 0.4, "mean_absolute_difference_in_changes_between_members_as_percent_of_their_mean_size": 2.5}}}, {"quantity": "the adiabatic ionisation energy, in eV", "methods_and_checks": ["Single points in PySCF, in a triple-zeta basis with diffuse functions (quadruple zeta for CCSD(T)), on ωB97X-D3(BJ) structures, with a shared spin–orbit shift and, unless the value is vertical, zero-point energy. A member may never have been made. Each ion has the lowest form that any start reached. Other isomers weren't searched for, and may lie lower. The check that follows covers only the members that are marked as within it. On 23 measured adiabatic ionisation energies of transition metals' compounds (small oxides, carbonyls, Cp compounds and three monofluorides), ωB97M-V is off by a mean of 0.22 eV (2.9%), which passes the limit of 5% that was set beforehand, as do its trends."], "members": [{"member": "RhO", "ωB97M-V": 8.6, "PBE0-D3(BJ)": 8.74, "r²SCAN-D4": 8.84, "B2GP-PLYP-D3(BJ)": 8.68, "CCSD(T)": 8.64}, {"member": "RhO(OH)", "note": "In the reference determinant of CCSD(T), RhO(OH)⁺ is a mixture of spins (⟨S²⟩ is 0.93, against 0.75 for a pure doublet), which makes CCSD(T) and B2GP-PLYP-D3(BJ) less sure.", "ωB97M-V": 9.41, "PBE0-D3(BJ)": 9.36, "r²SCAN-D4": 9.26, "B2GP-PLYP-D3(BJ)": 9.62, "CCSD(T)": 9.35}, {"member": "RhO(OH)2", "note": "The singlet of RhO(OH)2⁺ lies too close to its triplet to be sure of its spin.", "ωB97M-V": 10.15, "PBE0-D3(BJ)": 9.96, "r²SCAN-D4": 9.76, "B2GP-PLYP-D3(BJ)": 10.36, "CCSD(T)": 10.13}], "agreement": {"margin": 0.05, "all methods": {"on_each_member's_sign": {"agree": 3, "disagree": 0}, "on_each_pair's_order": {"agree": 3, "disagree": 0}}, "PBE0-D3(BJ) against ωB97M-V": {"on_each_member's_sign": {"agree": 3, "disagree": 0}, "on_each_pair's_order": {"agree": 3, "disagree": 0}, "mean_difference": -0.0333, "mean_absolute_difference_as_percent_of_the_mean_size": 1.3, "mean_absolute_difference_in_changes_between_members_as_percent_of_their_mean_size": 21.3}, "r²SCAN-D4 against ωB97M-V": {"on_each_member's_sign": {"agree": 3, "disagree": 0}, "on_each_pair's_order": {"agree": 3, "disagree": 0}, "mean_difference": -0.1, "mean_absolute_difference_as_percent_of_the_mean_size": 2.8, "mean_absolute_difference_in_changes_between_members_as_percent_of_their_mean_size": 40.6}, "B2GP-PLYP-D3(BJ) against ωB97M-V": {"on_each_member's_sign": {"agree": 3, "disagree": 0}, "on_each_pair's_order": {"agree": 3, "disagree": 0}, "mean_difference": 0.167, "mean_absolute_difference_as_percent_of_the_mean_size": 1.8, "mean_absolute_difference_in_changes_between_members_as_percent_of_their_mean_size": 8.4}, "CCSD(T) against ωB97M-V": {"on_each_member's_sign": {"agree": 3, "disagree": 0}, "on_each_pair's_order": {"agree": 3, "disagree": 0}, "mean_difference": -0.0133, "mean_absolute_difference_as_percent_of_the_mean_size": 0.4, "mean_absolute_difference_in_changes_between_members_as_percent_of_their_mean_size": 6.5}}}, {"quantity": "the adiabatic electron affinity, in eV", "methods_and_checks": ["Single points in PySCF, in a triple-zeta basis with diffuse functions (quadruple zeta for CCSD(T)), on ωB97X-D3(BJ) structures, with a shared spin–orbit shift and, unless the value is vertical, zero-point energy. A member may never have been made. Each ion has the lowest form that any start reached. Other isomers weren't searched for, and may lie lower. The check that follows covers only the members that are marked as within it. On 36 measured adiabatic electron affinities of transition metals' compounds (mostly oxides and carbonyls, with only two halides), ωB97M-V is off by a mean of 0.20 eV (9.8%), which passes the limit of 12% that was set beforehand, as do its trends."], "members": [{"member": "RhO", "note": "It's within the check. ωB97M-V's adiabatic electron affinity is 0.38 eV (24%) below the measured value that our check had for this molecule. CCSD(T) is within 0.02 eV of it. ωB97M-V is 0.36 eV from CCSD(T) for this value, so the main value is unsure. Its own record has more doubts.", "ωB97M-V": 1.2, "PBE0-D3(BJ)": 1.31, "r²SCAN-D4": 1.53, "B2GP-PLYP-D3(BJ)": 1.45, "CCSD(T)": 1.56}, {"member": "RhO(OH)", "ωB97M-V": 2.34, "PBE0-D3(BJ)": 2.22, "r²SCAN-D4": 2.07, "B2GP-PLYP-D3(BJ)": 2.22, "CCSD(T)": 2.24}, {"member": "RhO(OH)2", "note": "The methods disagree on the spin of RhO(OH)2⁻: the triplet is lower in PBE0-D3(BJ) and r²SCAN-D4, by up to 0.02 eV. The relaxed RhO(OH)2⁻ is taken as the singlet in every method.", "ωB97M-V": 2.21, "PBE0-D3(BJ)": 1.94, "r²SCAN-D4": 1.77, "B2GP-PLYP-D3(BJ)": 2.1, "CCSD(T)": 2.19}], "agreement": {"margin": 0.05, "all methods": {"on_each_member's_sign": {"agree": 3, "disagree": 0}, "on_each_pair's_order": {"agree": 2, "disagree": 0, "too_close_to_tell": 1}}, "PBE0-D3(BJ) against ωB97M-V": {"on_each_member's_sign": {"agree": 3, "disagree": 0}, "on_each_pair's_order": {"agree": 3, "disagree": 0}, "mean_difference": -0.0933, "mean_absolute_difference_as_percent_of_the_mean_size": 8.7, "mean_absolute_difference_in_changes_between_members_as_percent_of_their_mean_size": 33.3}, "r²SCAN-D4 against ωB97M-V": {"on_each_member's_sign": {"agree": 3, "disagree": 0}, "on_each_pair's_order": {"agree": 3, "disagree": 0}, "mean_difference": -0.127, "mean_absolute_difference_as_percent_of_the_mean_size": 18.1, "mean_absolute_difference_in_changes_between_members_as_percent_of_their_mean_size": 67.5}, "B2GP-PLYP-D3(BJ) against ωB97M-V": {"on_each_member's_sign": {"agree": 3, "disagree": 0}, "on_each_pair's_order": {"agree": 3, "disagree": 0}, "mean_difference": 0.00667, "mean_absolute_difference_as_percent_of_the_mean_size": 8.3, "mean_absolute_difference_in_changes_between_members_as_percent_of_their_mean_size": 32.5}, "CCSD(T) against ωB97M-V": {"on_each_member's_sign": {"agree": 3, "disagree": 0}, "on_each_pair's_order": {"agree": 2, "disagree": 0, "too_close_to_tell": 1}, "mean_difference": 0.08, "mean_absolute_difference_as_percent_of_the_mean_size": 8.3, "mean_absolute_difference_in_changes_between_members_as_percent_of_their_mean_size": 40.4}}}, {"quantity": "the peak of the total cross section for ionisation by electrons, in Å²", "methods_and_checks": ["The binary-encounter-Bethe (BEB) model, on PySCF's Hartree–Fock orbitals with its threshold moved to DFT's ionisation energy, or on G₀W₀'s levels from ωB97X-D3(BJ). Both have core potentials beyond Ne. On 1 measured peak cross section of a transition metal's compound, BEB on Hartree–Fock's levels is off by 0.30 Å² (2.0%), but that is too few to judge."], "members": [{"member": "RhO", "BEB on Hartree–Fock's levels": 7.37, "BEB on G₀W₀'s levels": 8.58}, {"member": "RhO(OH)", "BEB on Hartree–Fock's levels": 7.8, "BEB on G₀W₀'s levels": 9.47}, {"member": "RhO(OH)2", "BEB on Hartree–Fock's levels": 9.0, "BEB on G₀W₀'s levels": 11.0}], "agreement": {"BEB on G₀W₀'s levels against BEB on Hartree–Fock's levels": {"on_each_member's_sign": {"agree": 3, "disagree": 0}, "on_each_pair's_order": {"agree": 3, "disagree": 0}, "mean_difference": 1.63, "mean_absolute_difference_as_percent_of_the_mean_size": 20.2, "mean_absolute_difference_in_changes_between_members_as_percent_of_their_mean_size": 48.5}}}, {"quantity": "the mean static electronic polarisability, in Å³", "methods_and_checks": ["ωB97M-V without its VV10 term, in PySCF, with all electrons in x2c-TZVPPall and diffuse functions. The polarisability is the electronic part alone, from the dipole in small static fields. The check that follows covers only the members that are marked as within it. On 16 measured polarisabilities (of hydrides, halides, three metallocenes and OsO4), ωB97M-V is off by a mean of 0.31 Å³ (3.6%), which passes the limit of 6% that was set beforehand, as do its trends."], "members": [{"member": "RhO", "ωB97M-V": 5.6}, {"member": "RhO(OH)", "ωB97M-V": 6.45}, {"member": "RhO(OH)2", "ωB97M-V": 7.33}]}]}